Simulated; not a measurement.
{"formula": "Na4PaPu3S8", "space_group": "R-3m", "property": "magnetic ground state among collinear orders", "method": {"name": "r²SCAN", "program": "dft", "known_error": "On compounds of Ce, Yb and the actinides in our tests, it told rightly whether a magnet has a net moment or is an antiferromagnet in 29 of 41, and gave moments to 30 of 43 that have no magnetic order."}, "notes": ["The moments are spins alone, and a site's is that within a sphere whose radius is about 0.4 of its atom's shortest bond.", "A label such as S1 counts that element's sites, in the structure's order.", "The values with spin–orbit coupling rest on a further run, with no atom moved and the spins started along c. All the others leave it out. A small change in an actinide's spin doesn't show that the coupling matters little.", "The polarisation is averaged over about 0.1 eV.", "Few compounds of Pa have been made, so a missing competing phase is likelier than usual.", "A partly filled 5f shell has several states in r²SCAN, and a calculation can end in one that is up to 0.1 eV per atom above the lowest, with another gap and another ranking of the magnetic orders.", "The moments on protactinium and plutonium are the spins alone, without the orbital moment, which opposes the spin and is usually as large or larger. The real moments on protactinium and plutonium, and their order, may be quite different, or they may vanish. With five 5f electrons plutonium's real moment is about 1 μB at most, and with six it is zero, so a larger spin here doesn't mean a larger real moment.", "r²SCAN can give a metal moments that are too large, or that the real one lacks, and can choose the wrong order."], "caution": "Some of these results are doubtful; see the notes after them.", "values": {"magnetic_order": "ferromagnetic", "kind_of_order_is_decided_in_this_method": false, "net_moment_μB_per_formula_unit": 17.0, "magnetisation_T": 0.52, "site_moments_μB": {"Pa": 1.03, "Pu": 4.92, "S1": -0.06, "S2": -0.05}, "spin_polarisation_at_fermi_level_percent": 100, "whole_band_gap_of_the_insulating_spin_eV": 3.44, "with_spin_orbit": {"sizes_of_spin_moments_μB": {"Pa": 0.95, "Pu": 4.72}, "net_spin_moment_μB_per_formula_unit": 16.46}, "without_it_on_the_same_k_points": {"sizes_of_spin_moments_μB": {"Pa": 1.03, "Pu": 4.92}, "net_spin_moment_μB_per_formula_unit": 17.0}, "list_of_orders": [{"order": "parallel spins", "energy_meV_per_magnetic_atom": 0}, {"order": "spins opposed in none of the Pa–Pu pairs at 4.09 Å and half at 7.01 Å", "energy_meV_per_magnetic_atom": 0.5}, {"order": "spins opposed in none of the Pa–Pu pairs at 4.09 Å and all at 7.01 Å", "energy_meV_per_magnetic_atom": 1.1}, {"order": "Pa opposed to Pu (spins opposed in all of the Pa–Pu pairs at 4.09 Å and all at 7.01 Å)", "energy_meV_per_magnetic_atom": 20}]}, "structure": {"cell": {"a": 8.189, "c": 19.787}, "sites": [["Na", "3a", 0, 0, 0], ["Na", "9e", 0.5, 0, 0], ["Pa", "3b", 0, 0, 0.5], ["Pu", "9d", 0.5, 0, 0.5], ["S", "6c", 0, 0, 0.2443], ["S", "18h", 0.1624, 0.8376, 0.5771]], "relaxed_in": "r²SCAN", "starting_structure": "a calculated one from the Alexandria database"}, "ground_state": {"method": "r²SCAN", "program": "dft", "energy_above_hull_meV_per_atom": 3}, "notes_on_the_results": {"notes": ["By their coarse meshes of k-points, the list's energies can be several meV off.", "The magnetic order is undecided, since the lowest states are too close to rank with confidence. One of them has opposed spins and no net moment, and the values are for another.", "This is the lowest state found from 16 collinear starts. The list's distances and energies, per Pa or Pu atom, are from rougher runs with fewer k-points, on the structure relaxed from parallel spins. With the full k-points, and relaxed only where that promised a gain, the best other state of short period (spins opposed in none of the pairs at 4.09 Å and all at 7.01 Å) lies 1.1 meV per Pa or Pu atom higher. An order that turns over less often, as with two layers up and two down, or unevenly, as with one spin in four, lies closer to parallel spins, at +0.6 meV per Pa or Pu atom with the full k-points, but isn't counted as the best other state. The list leaves out further states, from +21 up.", "The ground state's Fermi level lies less than 0.1 eV above a gap of about 0.3 eV, with 1 electron between them for every 16 atoms. It is a half-metal, with its gap in the minority spin. r²SCAN puts the filled 5f levels of protactinium and plutonium too high and the empty ones too low, which can close a gap, and then makes its magnetic order and spin polarisation unreliable."]}}